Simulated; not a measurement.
{"material": "amorphous Ti₀.₆Si₀.₄O₂ on InGaAs₂", "family": "amorphous insulators on silicon, germanium and other cubic channels", "design": {"channel": "InGaAs2", "host": "Ti", "guest": "Si", "share": 0.4, "nitrogen": 0}, "what": "one periodic stack of amorphous Ti₀.₆Si₀.₄O₂ and InGaAs₂(001), with two interfaces", "formula": "Ga24In24Ti30As40O112Si20", "method": "A stack is periodic, with two abrupt interfaces on InGaAs₂(001), and has no native oxide, interlayer, hydrogen or fixed charge. Both of the channel's faces end in Ga and In. The insulator has just enough extra anions to take the electrons of the faces' cut bonds. The channel is an unstrained, ordered cell of eight atoms, and not a random alloy. The insulator was melted and quenched between the faces by the learned potential PET-MAD, with every mass set to 25 u, under restraints that keep the channel whole, its back bonds free of anions, the anions apart and the film unpolarised. Then r²SCAN relaxed it for up to about eight steps at one k-point, with the channel's inner planes held, and lined up the two sides by the potentials at their atoms. The insulator's edges are medians over 6 cells of the glass alone, which PET-MAD quenched and r²SCAN relaxed. They are from PBE0 with 1/ε∞ of exact exchange, in one snapshot of PET-MAD's zero-point and 300 K vibrations. The channel's edges are HSE06's at r²SCAN's lattice, with the valence edge raised as spin–orbit coupling raises r²SCAN's. The code is our DFT code, but for the channel's lattice and spin–orbit shift and the glass's ε∞, which are VASP's.", "check_against_measurements": {"summary": "This method failed its check, against internal photoemission from one group on 12 channels and photoemission from seven groups on silicon. Between channels, a change in the insulator's conduction edge over the channel's valence edge was 0.68 eV off (root mean square), where 0.5 was allowed and predicting no change gives 0.70. A change of insulator was 0.69 eV off for electrons, against 0.64, and 0.87 for holes, against 0.92. Without silica, both were about twice as far off as predicting no change. Against internal photoemission, the conduction edges of insulators other than silica lay 0.5 eV too low on silicon, on average, and 0.5 eV too high on germanium. Barriers for holes were 0.7 eV too high on average, and Al₂O₃'s and HfO₂'s on silicon 0.9 to 2.3 eV too high. Nine of the alloy channels weren't compared, SiGe among them. The channel's gap, which the barrier for electrons subtracts, is unchecked, as are the density, the permittivity and the bonds.", "properties": {}}, "caveats": ["The potential feels no long-range field, and it sets where the ions near the interface end up, and so the interface's dipole. Melting eight pairs again in r²SCAN moved their mean barriers by up to 0.7 eV, and the standard errors leave that out.", "A stack has a gap if r²SCAN gives it over 0.3 eV at its one k-point. The others are averaged in, and the mean is unsound if they are the majority.", "By our own rule, a cell is partly crystallised if its cations' strongest Bragg peak is over half a perfect crystal's. Glassy ones have 0.15 to 0.4 of it, and some lie between.", "The hybrid's gaps of these glasses can miss those of real films by about 2 eV either way. Silica's is 9.9 eV against a measured 8.9 (Afanas'ev and Stesmans, 2000)."], "this_stack": {"electron_barrier_ev": 2.305, "hole_barrier_ev": 3.293, "r2scan_gap_at_one_k_point_ev": 1.474}, "mean_of_all_stacks": {"electron_barrier_ev": 2.17, "hole_barrier_ev": 3.428, "percent_with_a_gap": 100.0}, "partly_crystallised": false, "strongest_bragg_peak_of_the_cations": 0.181, "mean_atom_of_the_channel_faces": {"bonds_to_insulator_anions": 2.188, "bonds_to_insulator_cations": 0.188, "bonds_along_the_face": 0.0, "share_with_under_four_bonds": 0.0}, "largest_force_left_ev_angstrom": 0.023, "quench_ps": 13.8, "structure_from_learned_potential": {"lattice_angstrom": [[11.782, 0.0, 0.0], [0.0, 11.782, 0.0], [0.0, 0.0, 33.21]], "sites_fractional": [["Ga", 0.9869, 0.9911, 0.4282], ["In", 0.2806, 0.296, 0.4441], ["Ga", 0.0038, 0.5317, 0.4417], ["In", 0.2292, 0.7412, 0.4531], ["Ga", 0.498, 0.0077, 0.4295], ["In", 0.7025, 0.2255, 0.4524], ["Ga", 0.5212, 0.512, 0.4379], ["In", 0.7302, 0.7671, 0.4493], ["As", 0.1107, 0.3848, 0.4027], ["As", 0.3848, 0.1496, 0.3955], ["As", 0.1248, 0.8668, 0.3961], ["As", 0.3835, 0.6366, 0.4033], ["As", 0.615, 0.3646, 0.3972], ["As", 0.87, 0.1394, 0.4015], ["As", 0.6121, 0.8705, 0.3936], ["As", 0.8746, 0.6438, 0.3998], ["Ga", 0.999, 0.2533, 0.3564], ["In", 0.2548, 0.0057, 0.3551], ["Ga", 0.0001, 0.7505, 0.3535], ["In", 0.2521, 0.5049, 0.3569], ["Ga", 0.5027, 0.2555, 0.3508], ["In", 0.7529, 0.0028, 0.3546], ["Ga", 0.4952, 0.7466, 0.3533], ["In", 0.7526, 0.5, 0.3567], ["As", 0.1151, 0.125, 0.3104], ["As", 0.385, 0.375, 0.3104], ["As", 0.1151, 0.625, 0.3104], ["As", 0.385, 0.875, 0.3104], ["As", 0.6151, 0.125, 0.3104], ["As", 0.885, 0.375, 0.3104], ["As", 0.6151, 0.625, 0.3104], ["As", 0.885, 0.875, 0.3104], ["Ga", 0.0, 0.0, 0.2661], ["In", 0.25, 0.25, 0.2661], ["Ga", 0.0, 0.5, 0.2661], ["In", 0.25, 0.75, 0.2661], ["Ga", 0.5, 0.0, 0.2661], ["In", 0.75, 0.25, 0.2661], ["Ga", 0.5, 0.5, 0.2661], ["In", 0.75, 0.75, 0.2661], ["As", 0.1151, 0.375, 0.2217], ["As", 0.385, 0.125, 0.2217], ["As", 0.1151, 0.875, 0.2217], ["As", 0.385, 0.625, 0.2217], ["As", 0.6151, 0.375, 0.2217], ["As", 0.885, 0.125, 0.2217], ["As", 0.6151, 0.875, 0.2217], ["As", 0.885, 0.625, 0.2217], ["Ga", 0.0, 0.25, 0.1774], ["In", 0.25, 0.0, 0.1774], ["Ga", 0.0, 0.75, 0.1774], ["In", 0.25, 0.5, 0.1774], ["Ga", 0.5, 0.25, 0.1774], ["In", 0.75, 0.0, 0.1774], ["Ga", 0.5, 0.75, 0.1774], ["In", 0.75, 0.5, 0.1774], ["As", 0.1151, 0.125, 0.133], ["As", 0.385, 0.375, 0.133], ["As", 0.1151, 0.625, 0.133], ["As", 0.385, 0.875, 0.133], ["As", 0.6151, 0.125, 0.133], ["As", 0.885, 0.375, 0.133], ["As", 0.6151, 0.625, 0.133], ["As", 0.885, 0.875, 0.133], ["Ga", 0.9968, 0.0051, 0.0915], ["In", 0.2553, 0.2449, 0.0878], ["Ga", 0.0074, 0.4899, 0.0885], ["In", 0.2528, 0.7459, 0.089], ["Ga", 0.5012, 0.9987, 0.0896], ["In", 0.7504, 0.2498, 0.0873], ["Ga", 0.4994, 0.4994, 0.0903], ["In", 0.7589, 0.7432, 0.0885], ["As", 0.1287, 0.3726, 0.0427], ["As", 0.391, 0.12, 0.0415], ["As", 0.1082, 0.8753, 0.0506], ["As", 0.391, 0.6226, 0.0442], ["As", 0.6093, 0.3785, 0.0445], ["As", 0.8917, 0.1257, 0.0443], ["As", 0.6285, 0.8839, 0.05], ["As", 0.8949, 0.6135, 0.0451], ["Ga", 0.0228, 0.2354, 0.0009], ["In", 0.234, 0.0002, 0.0061], ["Ga", 0.9738, 0.7744, 0.0066], ["In", 0.2636, 0.5014, 0.9965], ["Ga", 0.4895, 0.2651, 0.9986], ["In", 0.771, 0.9849, 0.0014], ["Ga", 0.5271, 0.7497, 0.0092], ["In", 0.7401, 0.5133, 0.003], ["O", 0.9287, 0.9649, 0.5467], ["O", 0.5303, 0.188, 0.7296], ["O", 0.43, 0.5893, 0.5224], ["O", 0.8311, 0.8757, 0.6831], ["Si", 0.1877, 0.024, 0.8364], ["Si", 0.3808, 0.8578, 0.9384], ["O", 0.4648, 0.0596, 0.8391], ["O", 0.2129, 0.3114, 0.7443], ["Si", 0.9071, 0.2697, 0.9128], ["O", 0.4828, 0.3787, 0.5424], ["O", 0.5546, 0.9119, 0.6393], ["O", 0.4366, 0.8482, 0.9821], ["O", 0.5243, 0.7448, 0.7331], ["O", 0.9851, 0.4855, 0.8165], ["O", 0.6003, 0.1185, 0.8916], ["O", 0.9174, 0.7535, 0.5337], ["O", 0.7494, 0.5143, 0.7805], ["O", 0.8831, 0.9791, 0.6179], ["O", 0.7482, 0.0573, 0.9473], ["O", 0.2481, 0.9972, 0.5189], ["O", 0.8431, 0.8339, 0.9922], ["O", 0.0554, 0.021, 0.4796], ["Ti", 0.079, 0.0271, 0.7543], ["Ti", 0.6933, 0.8486, 0.6512], ["Ti", 0.8767, 0.8449, 0.5825], ["O", 0.7315, 0.5043, 0.9425], ["Ti", 0.3055, 0.592, 0.6597], ["O", 0.0858, 0.127, 0.5473], ["Ti", 0.7701, 0.4958, 0.491], ["O", 0.225, 0.1965, 0.6538], ["O", 0.8913, 0.8472, 0.8836], ["Si", 0.1316, 0.2825, 0.635], ["O", 0.7711, 0.2536, 0.9113], ["O", 0.0686, 0.9614, 0.9155], ["O", 0.338, 0.5155, 0.9294], ["O", 0.1243, 0.4968, 0.8806], ["Ti", 0.3417, 0.6856, 0.5528], ["O", 0.6607, 0.7143, 0.6718], ["O", 0.739, 0.8071, 0.6012], ["O", 0.1785, 0.271, 0.9218], ["O", 0.2049, 0.8816, 0.7568], ["O", 0.613, 0.057, 0.4648], ["O", 0.4303, 0.918, 0.7704], ["Ti", 0.4369, 0.102, 0.8862], ["O", 0.6213, 0.6581, 0.9786], ["Ti", 0.969, 0.9628, 0.6655], ["O", 0.8007, 0.3781, 0.463], ["O", 0.185, 0.3661, 0.6021], ["O", 0.0415, 0.8236, 0.6888], ["O", 0.9978, 0.1586, 0.7555], ["O", 0.1998, 0.1051, 0.7953], ["O", 0.1214, 0.1181, 0.976], ["O", 0.1242, 0.546, 0.9637], ["Ti", 0.6178, 0.9786, 0.5151], ["O", 0.2989, 0.9067, 0.6671], ["O", 0.2906, 0.4716, 0.6931], ["Si", 0.6567, 0.6147, 0.9322], ["O", 0.7396, 0.8122, 0.7562], ["O", 0.1488, 0.5868, 0.6337], ["O", 0.1325, 0.0156, 0.7019], ["Si", 0.3953, 0.4559, 0.5176], ["O", 0.9288, 0.1006, 0.685], ["O", 0.3998, 0.261, 0.8952], ["O", 0.6321, 0.2764, 0.586], ["O", 0.682, 0.1264, 0.6519], ["O", 0.4217, 0.9721, 0.917], ["O", 0.6678, 0.0322, 0.5631], ["Ti", 0.9781, 0.1008, 0.5854], ["Si", 0.6789, 0.163, 0.9298], ["O", 0.6187, 0.1845, 0.8032], ["O", 0.0258, 0.548, 0.5694], ["Si", 0.8481, 0.716, 0.8849], ["O", 0.7709, 0.1513, 0.735], ["O", 0.3608, 0.3363, 0.9755], ["O", 0.2455, 0.8892, 0.9507], ["O", 0.0871, 0.3619, 0.6712], ["Si", 0.6139, 0.335, 0.5423], ["Ti", 0.0863, 0.6097, 0.917], ["O", 0.9714, 0.1445, 0.902], ["O", 0.3379, 0.0343, 0.6096], ["O", 0.4055, 0.4223, 0.4689], ["Ti", 0.4084, 0.9059, 0.624], ["O", 0.2315, 0.0878, 0.8776], ["Ti", 0.582, 0.8749, 0.7567], ["Si", 0.3554, 0.9259, 0.5026], ["Ti", 0.2463, 0.2615, 0.793], ["O", 0.4685, 0.9561, 0.5276], ["O", 0.0512, 0.0005, 0.8353], ["O", 0.2066, 0.1978, 0.4855], ["O", 0.9634, 0.9308, 0.7559], ["O", 0.6991, 0.4443, 0.5358], ["O", 0.653, 0.5804, 0.4631], ["O", 0.3707, 0.5766, 0.8566], ["O", 0.7257, 0.7108, 0.9076], ["Si", 0.1525, 0.0915, 0.507], ["O", 0.0239, 0.2163, 0.618], ["O", 0.5428, 0.584, 0.9075], ["O", 0.5902, 0.2168, 0.9615], ["Ti", 0.7082, 0.1475, 0.5968], ["Si", 0.5288, 0.249, 0.7735], ["O", 0.1505, 0.3291, 0.8302], ["O", 0.094, 0.7944, 0.4971], ["O", 0.9723, 0.7612, 0.6126], ["Ti", 0.3118, 0.3511, 0.9224], ["Ti", 0.1961, 0.5017, 0.5778], ["O", 0.6352, 0.2413, 0.5083], ["O", 0.9569, 0.3501, 0.8778], ["O", 0.9354, 0.6329, 0.9087], ["Ti", 0.9696, 0.8844, 0.5023], ["O", 0.8854, 0.8878, 0.4562], ["O", 0.3757, 0.9408, 0.4549], ["Ti", 0.6397, 0.0629, 0.8344], ["O", 0.0884, 0.0001, 0.6244], ["Si", 0.1251, 0.842, 0.9287], ["O", 0.9474, 0.2971, 0.9583], ["Si", 0.3156, 0.8638, 0.7869], ["Ti", 0.9275, 0.9922, 0.8718], ["Ti", 0.8782, 0.585, 0.7968], ["O", 0.8007, 0.047, 0.8522], ["O", 0.9261, 0.5403, 0.6609], ["O", 0.2675, 0.9153, 0.8296], ["O", 0.0614, 0.7657, 0.9618], ["O", 0.332, 0.7295, 0.7939], ["Ti", 0.0055, 0.6118, 0.6211], ["O", 0.4009, 0.2579, 0.7939], ["Ti", 0.0424, 0.6497, 0.5199], ["Si", 0.4091, 0.6066, 0.9016], ["O", 0.6192, 0.9647, 0.7143], ["Si", 0.5585, 0.6569, 0.6979], ["O", 0.6076, 0.5424, 0.7186], ["O", 0.2486, 0.6991, 0.6941], ["O", 0.5323, 0.575, 0.7932], ["Si", 0.2199, 0.4491, 0.7344], ["O", 0.1896, 0.6542, 0.5472], ["O", 0.9224, 0.5557, 0.4922], ["O", 0.8965, 0.3229, 0.7144], ["Si", 0.0539, 0.4144, 0.8503], ["O", 0.3855, 0.7921, 0.5888], ["O", 0.3875, 0.7389, 0.9145], ["O", 0.2914, 0.4943, 0.7736], ["O", 0.1546, 0.7445, 0.8964], ["O", 0.2656, 0.4397, 0.5322], ["Si", 0.62, 0.5026, 0.765], ["O", 0.6823, 0.847, 0.5024], ["O", 0.8383, 0.6723, 0.8388], ["O", 0.4542, 0.6308, 0.6677], ["Ti", 0.6484, 0.1139, 0.7048], ["Ti", 0.8737, 0.8121, 0.7353], ["O", 0.3265, 0.7897, 0.5066], ["O", 0.9251, 0.6737, 0.7556], ["Ti", 0.2205, 0.0452, 0.6467], ["O", 0.091, 0.4976, 0.7333], ["O", 0.6309, 0.9373, 0.8068], ["Ti", 0.1883, 0.837, 0.7021], ["Ti", 0.986, 0.4403, 0.6975], ["O", 0.8464, 0.1756, 0.5767], ["O", 0.3291, 0.5698, 0.5985], ["Ti", 0.1214, 0.1265, 0.9193], ["Si", 0.899, 0.1869, 0.7222], ["O", 0.5783, 0.3742, 0.7683], ["Ti", 0.3827, 0.5904, 0.8024], ["O", 0.1219, 0.6001, 0.4707]]}, "structure_after_r2scan": {"lattice_angstrom": [[11.782, 0.0, 0.0], [0.0, 11.782, 0.0], [0.0, 0.0, 33.21]], "sites_fractional": [["Ga", 0.987, 0.9854, 0.4292], ["In", 0.2797, 0.2929, 0.4453], ["Ga", 0.0052, 0.5279, 0.4406], ["In", 0.2283, 0.7355, 0.4532], ["Ga", 0.4988, 0.0043, 0.4299], ["In", 0.7047, 0.2225, 0.452], ["Ga", 0.521, 0.508, 0.4375], ["In", 0.7315, 0.7643, 0.4491], ["As", 0.1114, 0.3802, 0.4025], ["As", 0.3848, 0.1476, 0.3966], ["As", 0.1248, 0.8637, 0.3966], ["As", 0.3842, 0.6351, 0.4035], ["As", 0.6148, 0.3614, 0.3969], ["As", 0.8729, 0.1365, 0.4023], ["As", 0.6128, 0.868, 0.3936], ["As", 0.8756, 0.6425, 0.3998], ["Ga", 0.9987, 0.2513, 0.3562], ["In", 0.2538, 0.0044, 0.356], ["Ga", 0.9997, 0.7502, 0.3535], ["In", 0.252, 0.5036, 0.3573], ["Ga", 0.5009, 0.2536, 0.351], ["In", 0.7529, 0.0024, 0.3551], ["Ga", 0.4945, 0.7456, 0.3533], ["In", 0.7521, 0.4988, 0.3571], ["As", 0.1151, 0.125, 0.3104], ["As", 0.385, 0.375, 0.3104], ["As", 0.1151, 0.625, 0.3104], ["As", 0.385, 0.875, 0.3104], ["As", 0.6151, 0.125, 0.3104], ["As", 0.885, 0.375, 0.3104], ["As", 0.6151, 0.625, 0.3104], ["As", 0.885, 0.875, 0.3104], ["Ga", 0.0, 0.0, 0.2661], ["In", 0.25, 0.25, 0.2661], ["Ga", 0.0, 0.5, 0.2661], ["In", 0.25, 0.75, 0.2661], ["Ga", 0.5, 0.0, 0.2661], ["In", 0.75, 0.25, 0.2661], ["Ga", 0.5, 0.5, 0.2661], ["In", 0.75, 0.75, 0.2661], ["As", 0.1151, 0.375, 0.2217], ["As", 0.385, 0.125, 0.2217], ["As", 0.1151, 0.875, 0.2217], ["As", 0.385, 0.625, 0.2217], ["As", 0.6151, 0.375, 0.2217], ["As", 0.885, 0.125, 0.2217], ["As", 0.6151, 0.875, 0.2217], ["As", 0.885, 0.625, 0.2217], ["Ga", 0.0, 0.25, 0.1774], ["In", 0.25, 0.0, 0.1774], ["Ga", 0.0, 0.75, 0.1774], ["In", 0.25, 0.5, 0.1774], ["Ga", 0.5, 0.25, 0.1774], ["In", 0.75, 0.0, 0.1774], ["Ga", 0.5, 0.75, 0.1774], ["In", 0.75, 0.5, 0.1774], ["As", 0.1151, 0.125, 0.133], ["As", 0.385, 0.375, 0.133], ["As", 0.1151, 0.625, 0.133], ["As", 0.385, 0.875, 0.133], ["As", 0.6151, 0.125, 0.133], ["As", 0.885, 0.375, 0.133], ["As", 0.6151, 0.625, 0.133], ["As", 0.885, 0.875, 0.133], ["Ga", 0.9991, 0.0027, 0.0908], ["In", 0.2558, 0.2452, 0.0874], ["Ga", 0.0077, 0.4899, 0.0884], ["In", 0.2539, 0.7449, 0.0888], ["Ga", 0.5028, 0.9961, 0.0899], ["In", 0.7524, 0.2487, 0.0875], ["Ga", 0.5002, 0.4972, 0.0895], ["In", 0.7581, 0.7438, 0.0882], ["As", 0.1274, 0.3721, 0.0413], ["As", 0.3926, 0.1153, 0.0426], ["As", 0.109, 0.8723, 0.049], ["As", 0.3881, 0.6179, 0.0434], ["As", 0.6145, 0.3774, 0.0437], ["As", 0.8906, 0.1221, 0.0438], ["As", 0.6274, 0.8831, 0.0481], ["As", 0.8954, 0.6142, 0.0444], ["Ga", 0.0226, 0.2311, 0.001], ["In", 0.237, 0.9976, 0.0052], ["Ga", 0.9727, 0.773, 0.0048], ["In", 0.2545, 0.5044, 0.9941], ["Ga", 0.5014, 0.2514, 0.0005], ["In", 0.774, 0.98, 0.9991], ["Ga", 0.5185, 0.7501, 0.0094], ["In", 0.7391, 0.5184, 0.0018], ["O", 0.932, 0.9566, 0.5492], ["O", 0.5202, 0.1756, 0.7313], ["O", 0.4266, 0.5874, 0.5225], ["O", 0.8268, 0.8713, 0.6848], ["Si", 0.1839, 0.024, 0.8369], ["Si", 0.3716, 0.8494, 0.938], ["O", 0.4742, 0.0564, 0.839], ["O", 0.2045, 0.3113, 0.7449], ["Si", 0.9082, 0.2737, 0.9117], ["O", 0.4865, 0.3779, 0.5421], ["O", 0.5458, 0.909, 0.6378], ["O", 0.4172, 0.8434, 0.9834], ["O", 0.5099, 0.7484, 0.7299], ["O", 0.9711, 0.4776, 0.8119], ["O", 0.6136, 0.1084, 0.8913], ["O", 0.9158, 0.746, 0.5348], ["O", 0.7349, 0.5029, 0.7802], ["O", 0.8895, 0.9709, 0.6203], ["O", 0.7713, 0.0536, 0.9436], ["O", 0.2501, 0.9943, 0.5181], ["O", 0.84, 0.8267, 0.9891], ["O", 0.0532, 0.0122, 0.4809], ["Ti", 0.0647, 0.0169, 0.76], ["Ti", 0.6856, 0.8521, 0.6523], ["Ti", 0.8776, 0.8392, 0.5848], ["O", 0.729, 0.5105, 0.9412], ["Ti", 0.3002, 0.5864, 0.6592], ["O", 0.0868, 0.1187, 0.5484], ["Ti", 0.7704, 0.4939, 0.4899], ["O", 0.2235, 0.1953, 0.6598], ["O", 0.8796, 0.8512, 0.8786], ["Si", 0.1342, 0.2797, 0.6378], ["O", 0.772, 0.2563, 0.9113], ["O", 0.0542, 0.9676, 0.9141], ["O", 0.343, 0.499, 0.9317], ["O", 0.111, 0.5173, 0.8736], ["Ti", 0.3368, 0.6819, 0.5538], ["O", 0.6542, 0.715, 0.6706], ["O", 0.7366, 0.812, 0.6027], ["O", 0.1845, 0.2746, 0.9221], ["O", 0.1992, 0.8742, 0.7601], ["O", 0.6134, 0.0534, 0.4653], ["O", 0.4251, 0.9171, 0.7711], ["Ti", 0.4543, 0.0882, 0.8879], ["O", 0.6143, 0.6625, 0.9772], ["Ti", 0.9671, 0.959, 0.6699], ["O", 0.8014, 0.3768, 0.4615], ["O", 0.1932, 0.3605, 0.605], ["O", 0.0394, 0.8178, 0.6887], ["O", 0.9849, 0.148, 0.7587], ["O", 0.1956, 0.1044, 0.7958], ["O", 0.1227, 0.1174, 0.9758], ["O", 0.1245, 0.5557, 0.9584], ["Ti", 0.6183, 0.9747, 0.5153], ["O", 0.294, 0.9039, 0.6725], ["O", 0.2886, 0.467, 0.6933], ["Si", 0.6511, 0.619, 0.9313], ["O", 0.7232, 0.7984, 0.7562], ["O", 0.1459, 0.5796, 0.6332], ["O", 0.1198, 0.009, 0.7069], ["Si", 0.3963, 0.4532, 0.5179], ["O", 0.9221, 0.1, 0.6862], ["O", 0.4088, 0.2406, 0.8968], ["O", 0.637, 0.2755, 0.5858], ["O", 0.6767, 0.1207, 0.6524], ["O", 0.4303, 0.9511, 0.9139], ["O", 0.6689, 0.0322, 0.563], ["Ti", 0.9831, 0.0926, 0.588], ["Si", 0.6908, 0.1559, 0.9296], ["O", 0.6142, 0.2, 0.804], ["O", 0.0258, 0.5344, 0.569], ["Si", 0.8374, 0.7197, 0.8824], ["O", 0.7617, 0.148, 0.7355], ["O", 0.3718, 0.3168, 0.9771], ["O", 0.2393, 0.8977, 0.9457], ["O", 0.0807, 0.3608, 0.6719], ["Si", 0.6173, 0.3335, 0.542], ["Ti", 0.0778, 0.6218, 0.913], ["O", 0.9734, 0.153, 0.8972], ["O", 0.3305, 0.0306, 0.6146], ["O", 0.4058, 0.4198, 0.4691], ["Ti", 0.397, 0.9001, 0.6274], ["O", 0.2203, 0.0878, 0.8782], ["Ti", 0.5741, 0.8748, 0.7548], ["Si", 0.3557, 0.92, 0.5023], ["Ti", 0.2369, 0.2607, 0.7936], ["O", 0.4695, 0.9481, 0.5272], ["O", 0.0485, 0.9937, 0.8313], ["O", 0.1965, 0.1911, 0.4834], ["O", 0.9503, 0.9185, 0.7566], ["O", 0.7025, 0.4423, 0.5352], ["O", 0.6532, 0.5762, 0.462], ["O", 0.363, 0.5647, 0.8585], ["O", 0.7149, 0.7157, 0.9048], ["Si", 0.1503, 0.0846, 0.5073], ["O", 0.031, 0.2115, 0.6186], ["O", 0.5384, 0.5841, 0.9064], ["O", 0.5998, 0.1957, 0.9631], ["Ti", 0.7086, 0.1448, 0.5974], ["Si", 0.5179, 0.2486, 0.7731], ["O", 0.1414, 0.3323, 0.8297], ["O", 0.0895, 0.7854, 0.4964], ["O", 0.9695, 0.7473, 0.6133], ["Ti", 0.3264, 0.3343, 0.9259], ["Ti", 0.1954, 0.4925, 0.5779], ["O", 0.6368, 0.2404, 0.5077], ["O", 0.9526, 0.3616, 0.8783], ["O", 0.9252, 0.6415, 0.9074], ["Ti", 0.9659, 0.8763, 0.5036], ["O", 0.8839, 0.8841, 0.4567], ["O", 0.3769, 0.9349, 0.4545], ["Ti", 0.6446, 0.0722, 0.8314], ["O", 0.0898, 0.9973, 0.6286], ["Si", 0.1166, 0.8502, 0.926], ["O", 0.9535, 0.2939, 0.957], ["Si", 0.3124, 0.8621, 0.7894], ["Ti", 0.9244, 0.9953, 0.8703], ["Ti", 0.8625, 0.5776, 0.7955], ["O", 0.8046, 0.0569, 0.8481], ["O", 0.9199, 0.5307, 0.6605], ["O", 0.269, 0.9188, 0.8315], ["O", 0.0591, 0.7708, 0.9593], ["O", 0.3311, 0.7288, 0.7976], ["Ti", 0.0015, 0.5983, 0.6204], ["O", 0.3918, 0.2555, 0.7944], ["Ti", 0.0404, 0.6424, 0.5196], ["Si", 0.4032, 0.5963, 0.9034], ["O", 0.6169, 0.9564, 0.7103], ["Si", 0.5501, 0.6587, 0.6963], ["O", 0.601, 0.5469, 0.7177], ["O", 0.2428, 0.693, 0.694], ["O", 0.5229, 0.5742, 0.7925], ["Si", 0.2159, 0.4484, 0.7346], ["O", 0.1871, 0.6465, 0.547], ["O", 0.9229, 0.5531, 0.4911], ["O", 0.8941, 0.3186, 0.717], ["Si", 0.0452, 0.421, 0.8481], ["O", 0.3664, 0.7929, 0.5904], ["O", 0.3698, 0.7246, 0.9176], ["O", 0.286, 0.4948, 0.7737], ["O", 0.1414, 0.7574, 0.8916], ["O", 0.2669, 0.432, 0.5324], ["Si", 0.6064, 0.5003, 0.7634], ["O", 0.6845, 0.8445, 0.5026], ["O", 0.8283, 0.671, 0.8366], ["O", 0.4485, 0.631, 0.6651], ["Ti", 0.6408, 0.1093, 0.705], ["Ti", 0.8583, 0.8015, 0.7359], ["O", 0.3232, 0.7849, 0.5065], ["O", 0.9084, 0.6593, 0.7518], ["Ti", 0.2167, 0.0436, 0.6535], ["O", 0.0892, 0.501, 0.7324], ["O", 0.637, 0.956, 0.7991], ["Ti", 0.183, 0.829, 0.7054], ["Ti", 0.9805, 0.4384, 0.6991], ["O", 0.8498, 0.1672, 0.5798], ["O", 0.3272, 0.565, 0.5981], ["Ti", 0.1181, 0.1335, 0.9195], ["Si", 0.8916, 0.1827, 0.7242], ["O", 0.5561, 0.3747, 0.7618], ["Ti", 0.3749, 0.5869, 0.8047], ["O", 0.1233, 0.5927, 0.4703]]}, "definitions": "The barrier for holes is the channel's valence edge less the insulator's, and that for electrons is the insulator's conduction edge less the channel's. By our own rule, the glass's valence edge passes over one filled level for every 20 anions, which in oxides usually puts it 0.2 to 0.7 eV under the highest, and with nitrogen can put it further. Its conduction edge passes over up to as many empty levels that are spread over fewer than ten atoms.", "run_times": ["r²SCAN and HSE06 on the channel's crystal in our DFT code (8 atoms): 279 s on 16 vCPUs (AMD EPYC).", "melt, quench and vibrations of the glass with PET-MAD, 6 runs (105 atoms): 3,016 to 3,149 s each on 4 vCPUs (AMD EPYC).", "r²SCAN relaxation of the glass in our DFT code, 6 runs (105 atoms): 225 to 812 s each on 16 vCPUs (AMD EPYC, Intel Xeon).", "levels of the glass in our DFT code, once with HSE06 and twice with dielectric-dependent PBE0, 6 runs (105 atoms): 251 to 456 s each on 16 vCPUs (AMD EPYC, Intel Xeon).", "melt and quench of the insulator on the channel with PET-MAD, 10 runs (250 atoms): 1,207 to 1,949 s each on 16 vCPUs (AMD EPYC).", "r²SCAN relaxation of the stack in our DFT code, 10 runs (250 atoms): 204 to 811 s each on 16 vCPUs (AMD EPYC, Intel Xeon)."]}